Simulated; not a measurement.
{"formula": "TiNiPd2", "space_group": "P4/mmm", "property": "relaxed structure and formation energy", "method": {"name": "r²SCAN", "program": "dft", "known_error": "On alloys and other crystals with few anions or none in our tests, it missed measured formation enthalpies by 0.05 eV per atom and volumes by 1.5% on average. Its competing phases and elements may have used any of our builds. Put on one zero, their energies agreed within 0.13 meV per atom in nine of ten, but about one magnetic run in fifty ended in another state."}, "notes": ["A learned potential took the relaxation's first steps, and DFT finished it. No distortion of lower symmetry was looked for, except any that an order of spins or orbitals brings, so the crystal may be unstable against one.", "The hull is built from a list of measured and predicted phases of these elements, in the same method. Most of those were relaxed by a learned potential and then loosely by DFT, which in a few left the potential's cell as it was.", "In our tests the cohesive energies of 22 transition metals missed by 0.4 eV per atom on average, and a compound carries its elements' errors in proportion.", "The states at the Fermi level are averaged over about 0.1 eV.", "The formation energy is relative to ω-Ti (lower in r²SCAN than its usual form), ferromagnetic fcc Ni and fcc Pd (ferromagnetic in r²SCAN, unlike the real metal; the moments lower that metal by about 10 meV per Pd atom).", "Our list of phases has no other structure of this formula, so none was compared."], "values": {"formation_energy_eV_per_atom": -0.543, "energy_above_hull_meV_per_atom": 51, "cohesive_energy_eV_per_atom": 4.93, "band_gap_eV": 0.0, "states_at_fermi_level_per_eV_per_atom": 0.26, "unenhanced_sommerfeld_coefficient_mJ_per_K2_per_mol_of_atoms": 0.6, "density_g_per_cm3": 9.69, "volume_Å3_per_atom": 13.68, "magnetic_order": "none", "dimensions_of_bonding": 3, "is_polar": false, "nearest_neighbours_Å": {"Ni–Pd": 2.68, "Ti–Pd": 2.68}, "neighbours": {"Ti": "8 Pd at 2.68 Å and 4 Ni at 2.70 Å [cuboctahedron]", "Ni": "8 Pd at 2.68 Å and 4 Ti at 2.70 Å [cuboctahedron]", "Pd": "4 Ti at 2.68 Å, 4 Ni at 2.68 Å and 4 Pd at 2.70 Å [cuboctahedron]"}, "shortest_distances_of_other_pairs_Å": {"Ti–Ti": 3.75, "Ni–Ni": 3.75}, "lowest_mixture_of_other_formulas": [{"formula": "TiPd3", "space_group": "P6_3/mmc", "share_of_atoms": 0.667, "formation_energy_eV_per_atom": -0.658, "structure_is_from": "the Materials Project"}, {"formula": "TiNi3", "space_group": "P6_3/mmc", "share_of_atoms": 0.333, "formation_energy_eV_per_atom": -0.465, "structure_is_from": "the Materials Project"}], "energy_above_that_mixture_meV_per_atom": 51}, "structure": {"cell": {"a": 3.821, "c": 3.749}, "sites": [["Ti", "1a", 0, 0, 0], ["Ni", "1c", 0.5, 0.5, 0], ["Pd", "2e", 0, 0.5, 0.5]], "relaxed_in": "r²SCAN", "before_relaxation": {"source": "a calculated one from the Alexandria database", "space_group": "P4/mmm", "cell": {"a": 3.861, "c": 3.783}, "sites": [["Ti", "1a", 0, 0, 0], ["Ni", "1c", 0.5, 0.5, 0], ["Pd", "2e", 0, 0.5, 0.5]]}}, "notes_on_the_results": {"notes": ["No lower state came from starting with parallel spins.", "Its electrons could fill whole bands, but these overlap the next by at least 1.40 eV."]}, "run_times": {"relaxation_and_ground_state": ["The learned potential PET-OMat, first guess at the structure, which DFT may not use (4 atoms): 8 s on 4 vCPUs (AMD EPYC).", "r²SCAN single point, 4 runs (4 atoms): from 5 s (588 k-points, light settings) to 9 s (588 k-points, spin-polarised, light settings) on 4 vCPUs (AMD EPYC), summing to 27 s.", "r²SCAN relaxation (4 atoms, 686 k-points, 5 steps): 8 s on 4 vCPUs (AMD EPYC).", "r²SCAN relaxation (4 atoms, 3,744 k-points, 4 steps): 11 s on 16 vCPUs (AMD EPYC).", "r²SCAN single point with band energies (4 atoms, 800 k-points, bands at 322 k-points): 10 s on 4 vCPUs (AMD EPYC).", "Together these used 6.5 vCPU-minutes."]}}